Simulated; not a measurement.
{"formula": "Cs2Cu2IrO6", "space_group": "R-3m", "property": "magnetic ground state among collinear orders", "method": {"name": "r²SCAN+U (U = 3 eV on Cu)", "program": "dft", "known_error": "It can choose the wrong order, or give one to a crystal that really has none, and on three antiferromagnets of divalent Cu in our tests, r²SCAN with a U made the strongest coupling 1.3 to 1.9 times the measured one. Its competing phases and elements may have used any of our builds. Put on one zero, their energies agreed within 0.13 meV per atom in nine of ten, but about one magnetic run in fifty ended in another state."}, "notes": ["The moments are spins alone, and a site's is that within a sphere whose radius is about 0.4 of its atom's shortest bond.", "The values with spin–orbit coupling rest on a further run, with no atom moved and the spins started along c. All the others leave it out."], "caution": "Some of these results are doubtful; see the notes after them.", "structure": {"cell": {"a": 5.836, "c": 18.475}, "sites": [["Cs", "6c", 0, 0, 0.2122], ["Cu", "6c", 0, 0, 0.3846], ["Ir", "3a", 0, 0, 0], ["O", "18h", 0.1519, 0.8481, 0.0611]], "relaxed_in": "r²SCAN+U (U = 3 eV on Cu)", "starting_structure": "a calculated one from the Alexandria database"}, "values": {"magnetic_order": "antiferromagnetic", "kind_of_order_is_decided_in_this_method": false, "net_moment_μB_per_formula_unit": 0.0, "site_moments_μB": {"Cu": [0.2, -0.2], "O": [0.09, -0.09]}, "with_spin_orbit": {"sizes_of_spin_moments_μB": {"Cu": 0.24}}, "without_it_on_the_same_k_points": {"sizes_of_spin_moments_μB": {"Cu": 0.21}}, "list_of_orders": [{"order": "the ground state's order (spins opposed in all of the Cu–Cu pairs at 3.87 Å and all at 4.25 Å)", "energy_meV_per_magnetic_atom": -2.3}, {"order": "spins opposed in all of the Cu–Cu pairs at 3.87 Å and none at 4.25 Å", "energy_meV_per_magnetic_atom": -2.1}, {"order": "no moments", "energy_meV_per_magnetic_atom": 0}]}, "ground_state": {"method": "r²SCAN+U", "program": "dft", "energy_above_hull_meV_per_atom": 110}, "notes_on_the_results": {"notes": ["By their coarse meshes of k-points, the list's energies can be several meV off.", "The magnetic order is undecided, since the lowest states are too close to rank with confidence. The values are for one of them. Spins are opposed in all of the Cu–Cu pairs at 3.86 Å and in all at 4.27 Å. The spins form alternating (012) layers, 2.0 to 2.4 Å apart.", "This is the lowest state found from nine collinear starts. The list's distances and energies, per Cu, are from rougher runs with fewer k-points, on the structure relaxed from parallel spins. With the two compared states relaxed and with the full k-points, this state lies 2.2 meV per Cu below the state without moments.", "The crystal comes out as a metal with its U, which suits insulators: a U favours moments, and an order of charges or orbitals that would open a gap can be missed.", "Spin–orbit coupling takes the ground state's density of states at the Fermi level from 0.34 to 0.43 per eV per atom."]}}